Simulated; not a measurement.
{"formula": "BaSr2VF8", "space_group": "P2/m", "property": "Bader charges", "method": {"name": "r²SCAN+U (U = 1 eV on V), with Bader's analysis of the density", "program": "our DFT code", "known_error": "In our tests on over 100 crystals, our DFT code's and VASP's mean charges of an element differed by 0.01 e in the median, and by about 0.3 e at most, in perchlorates, where our DFT code's match a calculation with all the electrons."}, "notes": ["A Bader charge is not an oxidation state: in a salt it's usually smaller, and in an alloy it also counts how the atoms share the space.", "Our own script averages the atoms' charges, and gives any maximum of the density on a bond between two like atoms of a non-metal or metalloid to those atoms.", "The remaining notes are on the crystal's structure and ground state.", "In our tests on five chlorides and bromides, the gap in r²SCAN with a U was up to 1.5 eV too narrow. We have tested no fluoride, whose gap may be several eV too narrow.", "r²SCAN+U can choose the wrong magnetic order, or give one to a crystal that really has none."], "values": {"mean_charges_e": {"Ba": 1.71, "Sr": 1.72, "V": 1.64, "F": -0.85}, "mean_basin_volumes_Å3": {"Ba": 23.5, "Sr": 16.6, "V": 11.4, "F": 15.2}}, "structure": {"cell": {"a": 4.273, "b": 7.928, "c": 5.658, "beta": 95.15}, "sites": [["Ba", "1a", 0, 0, 0], ["Sr", "2l", 0.5, 0.2683, 0.5], ["V", "1b", 0, 0.5, 0], ["F", "2m", 0.4807, 0, 0.7329], ["F", "2n", 0.4207, 0.5, 0.2256], ["F", "4o", 0.0424, 0.286, 0.7572]], "relaxed_in": "r²SCAN+U (U = 1 eV on V)", "starting_structure": "a calculated one from the Alexandria database"}, "ground_state": {"method": "r²SCAN+U", "program": "our DFT code", "energy_above_hull_meV_per_atom": 83, "magnetic_order": "antiferromagnetic"}, "run_times": {"this_property": ["Our DFT code, r²SCAN+U single point with Bader charges (24 atoms, 120 k-points, spin-polarised): 35 s on 16 vCPUs (AMD EPYC)."]}}